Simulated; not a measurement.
{"formula": "MgAl2TeSe3", "space_group": "P1", "property": "phonon spectrum", "method": {"name": "harmonic phonons by finite displacements in r²SCAN+rVV10", "program": "The DFT code for the forces and phonopy 4.13 for the dynamical matrices, with our own scripts for the force constants, their interpolation and the sums", "known_error": "In our tests of r²SCAN on insulators without moments, the highest optical frequency at Γ, without any longitudinal shift, was typically 1.3% from the measured one (91 crystals) and the entropy at 298 K 1.2% (62), with nine in ten within about 6 and 4%, but one soft polar mode was 30% too low. Those tests had phonopy's usual interpolation, and not this one, which hasn't been tested against measurement. It's least sure for the softest sound waves, which it can make too stiff or too soft, and so for the displacements, above all in layers, chains or molecules."}, "notes": ["The force constants are from frozen waves at 8 distinct wavevectors, on a superlattice that is at least 11 Å across.", "The LO–TO splitting is from Born charges and ε∞ found by perturbation theory with r²SCAN.", "The optical frequencies at Γ are without the shift of the longitudinal modes.", "The sums over the modes are given whether or not the crystal survives to each temperature, and leave out anharmonicity and thermal expansion.", "An instability between the calculated wavevectors could be missed, as could a weak one to a uniform strain.", "The Debye temperature is that of a Debye spectrum with the same mean frequency, and can lie far from the usual one, which rests on the sound waves.", "Wavevectors q are in the reciprocal axes of the conventional cell.", "The values leave out spin–orbit coupling.", "The remaining notes are on the crystal's structure and ground state.", "The gap in r²SCAN+rVV10 is typically 20 to 30% too narrow, by our tests."], "structure": {"cell": {"a": 5.813, "b": 5.918, "c": 6.777, "alpha": 114.17, "beta": 114.57, "gamma": 91.13}, "sites": [["Mg", "1a", 0, 0, 0], ["Al", "1a", 0.2155, 0.739, 0.4786], ["Al", "1a", 0.4734, 0.5148, 0.9916], ["Te", "1a", 0.5923, 0.1392, 0.7078], ["Se", "1a", 0.1052, 0.6082, 0.7261], ["Se", "1a", 0.372, 0.4054, 0.2553], ["Se", "1a", 0.8476, 0.8663, 0.2523]], "relaxed_in": "r²SCAN+rVV10", "starting_structure": "a calculated one from the Open Quantum Materials Database"}, "values": {"has_imaginary_modes": false, "highest_frequency_cm-1": 395, "optical_frequencies_at_gamma_cm-1": [73, 82, 106, 114, 117, 124, 129, 169, 196, 250, 270, 276, 303, 323, 331, 355, 366, 371], "highest_longitudinal_frequency_at_gamma_cm-1": 393, "frequencies_at_zone_boundary_cm-1": {"q = (0, 1/2, 1/2)": [38, 57, 73, 75, 89, 100, 105, 113, 125, 135, 162, 183, 253, 270, 282, 305, 327, 340, 364, 370, 391], "q = (1/2, 0, 1/2)": [46, 58, 74, 81, 82, 91, 106, 116, 124, 135, 160, 186, 250, 275, 279, 303, 324, 344, 361, 371, 390], "q = (1/2, 0, 0)": [46, 58, 69, 76, 88, 95, 103, 114, 126, 133, 162, 188, 256, 268, 280, 305, 323, 354, 355, 370, 387], "q = (1/2, 1/2, 0)": [46, 56, 62, 68, 76, 78, 99, 104, 129, 149, 176, 191, 254, 273, 280, 304, 340, 345, 363, 371, 381], "q = (1/2, 1/2, 1/2)": [49, 54, 59, 65, 73, 82, 98, 108, 124, 158, 177, 185, 252, 275, 278, 304, 338, 350, 354, 374, 383], "q = (0, 1/2, 0)": [49, 59, 66, 75, 90, 94, 97, 116, 126, 140, 154, 191, 248, 271, 281, 315, 329, 345, 351, 368, 390], "q = (0, 0, 1/2)": [61, 66, 73, 80, 80, 87, 94, 97, 104, 131, 172, 188, 251, 272, 277, 310, 326, 340, 381, 391, 395]}, "dispersion_cm-1": {"(ζ, 0, 0)": {"ζ = 0": [0, 0, 0, 74, 82, 106, 114, 118, 124, 130, 169, 196, 259, 270, 277, 308, 323, 347, 361, 367, 390], "ζ = 1/8*": [17, 22, 31, 76, 82, 102, 112, 116, 124, 131, 169, 195, 259, 270, 277, 308, 323, 348, 360, 368, 389], "ζ = 1/4*": [32, 41, 57, 75, 82, 97, 108, 115, 124, 131, 168, 192, 257, 270, 278, 307, 323, 350, 358, 370, 388], "ζ = 3/8*": [42, 54, 69, 74, 86, 95, 105, 115, 124, 132, 165, 189, 257, 269, 280, 305, 323, 353, 355, 370, 387], "ζ = 1/2": [46, 58, 69, 76, 88, 95, 103, 114, 126, 133, 162, 188, 256, 268, 280, 305, 323, 354, 355, 370, 387]}, "(0, ζ, 0)": {"ζ = 0": [0, 0, 0, 74, 83, 106, 114, 117, 124, 130, 169, 196, 250, 270, 283, 314, 331, 341, 355, 371, 388], "ζ = 1/8*": [17, 22, 30, 73, 84, 102, 111, 117, 125, 130, 168, 196, 250, 270, 283, 314, 330, 340, 356, 370, 388], "ζ = 1/4*": [32, 42, 56, 70, 87, 97, 104, 116, 125, 132, 165, 194, 249, 270, 281, 314, 330, 341, 356, 370, 388], "ζ = 3/8*": [44, 57, 65, 73, 87, 95, 101, 115, 126, 136, 159, 192, 248, 271, 281, 314, 329, 343, 353, 369, 390], "ζ = 1/2": [49, 59, 66, 75, 90, 94, 97, 116, 126, 140, 154, 191, 248, 271, 281, 315, 329, 345, 351, 368, 390]}, "(0, 0, ζ)": {"ζ = 0": [0, 0, 0, 73, 82, 106, 114, 118, 124, 131, 169, 196, 252, 273, 279, 320, 328, 336, 364, 366, 385], "ζ = 1/8*": [20, 20, 28, 74, 82, 103, 111, 115, 121, 132, 171, 194, 251, 273, 279, 318, 329, 337, 367, 371, 385], "ζ = 1/4*": [38, 40, 55, 75, 81, 95, 104, 108, 114, 134, 174, 190, 251, 272, 278, 314, 327, 339, 376, 381, 385], "ζ = 3/8*": [54, 56, 72, 76, 82, 89, 96, 101, 107, 133, 174, 188, 251, 272, 277, 311, 326, 340, 381, 388, 391], "ζ = 1/2": [61, 66, 73, 80, 80, 87, 94, 97, 104, 131, 172, 188, 251, 272, 277, 310, 326, 340, 381, 391, 395]}}, "density_of_states": {"bin_width_cm-1": 20, "percent_of_modes": [0, 1, 8, 11, 11, 8, 6, 2, 5, 5, 0, 0, 5, 8, 2, 5, 5, 7, 6, 5]}, "mean_frequency_cm-1": 197, "mean_frequency_by_element_cm-1": {"Mg": 238, "Al": 307, "Te": 106, "Se": 142}, "debye_temperature_of_the_mean_frequency_K": 379, "widest_gap_cm-1": 52, "branch_groups": [{"branches": 12, "range_cm-1": [0, 196], "kinetic_energy_percent": {"Se": 64, "Te": 23}}, {"branches": 1, "range_cm-1": [248, 262], "kinetic_energy_percent": {"Mg": 79}}, {"branches": 2, "range_cm-1": [268, 284], "kinetic_energy_percent": {"Mg": 73, "Se": 22}}, {"branches": 6, "range_cm-1": [302, 395], "kinetic_energy_percent": {"Al": 81, "Se": 14}}], "zero_point_energy_meV_per_atom": 36.7, "vibrational_free_energy_meV_per_atom": {"50 K": 36, "100 K": 32, "200 K": 13, "298 K": -17, "600 K": -148, "1000 K": -380}, "vibrational_entropy_J_per_K_mol_atoms": {"50 K": 4.6, "100 K": 12.0, "200 K": 24.1, "298 K": 32.8, "600 K": 49.3, "1000 K": 61.9}, "isochoric_heat_capacity_J_per_K_mol_atoms": {"50 K": 7.7, "100 K": 14.1, "200 K": 20.5, "298 K": 22.7, "600 K": 24.3, "1000 K": 24.7}, "isochoric_specific_heat_at_298_K_J_per_g_K": 0.358, "mean_on_site_force_constant_N_per_m": {"Mg": 90, "Al": 166, "Te": 121, "Se": 128}, "rms_displacement_along_one_axis_at_298_K_Å": {"Mg": 0.124, "Al": 0.108, "Te": 0.11, "Se": 0.11}, "rms_displacement_along_one_axis_at_0_K_Å": {"Mg": 0.062, "Al": 0.053, "Te": 0.041, "Se": 0.046}, "rms_displacement_by_axis_at_298_K_Å": {"Mg": {"a": 0.12, "b": 0.116, "c": 0.127}, "Al": {"a": 0.109, "b": 0.11, "c": 0.103}, "Te": {"a": 0.108, "b": 0.108, "c": 0.118}, "Se": {"a": 0.11, "b": 0.11, "c": 0.104}}}, "ground_state": {"method": "r²SCAN+rVV10", "program": "dft", "energy_above_hull_meV_per_atom": 11, "magnetic_order": "none"}, "notes_on_the_results": {"notes": ["For the interpolation, each force constant, apart from the dipoles' part, which is summed by Ewald's method, is shared among its pair's periodic images, with weights that fall as the seventh power of their distance, and the shares are then adjusted to meet Born and Huang's conditions of rotational invariance and zero stress. That leaves the modes at the superlattice's own wavevectors as they were calculated.", "The zone's boundary is listed only where a wave doubles the cell. The softest mode there has 44% of its kinetic energy on Se, 40% on Te and 11% on Al. Te moves furthest.", "The dispersion's lines are in the reciprocal axes of the conventional cell, and run from Γ up to the wave that doubles the primitive cell. A point with * is interpolated, which is least sure for the lowest branches, and can make a real mode imaginary, or an imaginary one real. At ζ = 0 the longitudinal modes have their shift for that direction."]}, "run_times": {"this_property": ["r²SCAN+rVV10 single point, 43 runs (7 atoms, 96 k-points): 16 to 34 s each on 4 vCPUs (AMD EPYC), summing to 18 min.", "r²SCAN+rVV10 single point, 147 runs (14 atoms, 48 k-points): 6 to 20 s each on 16 vCPUs, summing to 26 min.", "r²SCAN DFPT permittivity and Born charges with their ground state (7 atoms, 100 k-points, further k-points of its own for the field's response): 27 s on 16 vCPUs (AMD EPYC).", "phonopy, phonon spectrum and thermal properties from given force constants (7 atoms): 3 s on 4 vCPUs (AMD EPYC).", "phonopy, phonon spectrum and thermal properties from given force constants (7 atoms): 10 s on 1 vCPU (Intel Xeon).", "phonopy, phonon density of states from given force constants (7 atoms): 4 s on 1 vCPU (Intel Xeon).", "phonopy, phonon dispersion from given force constants (7 atoms): 1 s on 1 vCPU (Intel Xeon).", "Together these used 8.2 vCPU-hours."]}}